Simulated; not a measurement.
{"formula": "Ti3Sn7O20", "space_group": "Cmmm", "property": "relaxed structure and formation energy", "method": {"name": "r²SCAN", "program": "dft", "known_error": "On oxides and halides in our tests, it missed measured formation enthalpies by 0.07 eV per atom and volumes by 1% on average. Its competing phases and elements may have used one too. Put on one zero, their energies agreed within 0.13 meV per atom in nine of ten, but about one magnetic run in fifty ended in another state."}, "notes": ["A learned potential took the relaxation's first steps, and DFT finished it. No distortion of lower symmetry was looked for, except any that an order of spins or orbitals brings, so the crystal may be unstable against one.", "The values with spin–orbit coupling rest on a further run, with no atom moved. All the others leave it out.", "The hull is built from a list of measured and predicted phases of these elements, in the same method. Most of those were relaxed by a learned potential and then loosely by DFT, which in a few left the potential's cell as it was.", "In our tests the cohesive energies of 22 transition metals missed by 0.4 eV per atom on average, and a compound carries its elements' errors in proportion.", "A label such as Ti1 counts that element's sites, in the structure's order.", "The formation energy is relative to ω-Ti (lower in r²SCAN than its usual form), grey Sn and O₂ molecules.", "Our list of phases has no other structure of this formula, so none was compared.", "The relaxed crystal is itself among the listed phases, one from the Materials Project.", "The gap in r²SCAN is typically 20 to 30% too narrow, by our tests."], "structure": {"cell": {"a": 6.657, "b": 6.662, "c": 15.678}, "sites": [["Ti", "2a", 0, 0, 0], ["Ti", "4l", 0, 0.5, 0.2995], ["Sn", "2c", 0.5, 0, 0.5], ["Sn", "4k", 0, 0, 0.1993], ["Sn", "4k", 0, 0, 0.3975], ["Sn", "4l", 0, 0.5, 0.0995], ["O", "4h", 0.1942, 0, 0.5], ["O", "4i", 0, 0.2972, 0], ["O", "8n", 0, 0.3088, 0.2032], ["O", "8n", 0, 0.3092, 0.3955], ["O", "8o", 0.1912, 0, 0.0959], ["O", "8o", 0.2029, 0, 0.2987]], "relaxed_in": "r²SCAN", "before_relaxation": {"source": "a calculated one from the Materials Project", "space_group": "Cmmm", "cell": {"a": 6.75, "b": 6.755, "c": 15.866}, "sites": [["Ti", "2a", 0, 0, 0], ["Ti", "4l", 0, 0.5, 0.2999], ["Sn", "2c", 0.5, 0, 0.5], ["Sn", "4k", 0, 0, 0.1999], ["Sn", "4k", 0, 0, 0.3977], ["Sn", "4l", 0, 0.5, 0.0996], ["O", "4h", 0.1939, 0, 0.5], ["O", "4i", 0, 0.297, 0], ["O", "8n", 0, 0.31, 0.204], ["O", "8n", 0, 0.3102, 0.3954], ["O", "8o", 0.19, 0, 0.0958], ["O", "8o", 0.2031, 0, 0.2993]]}}, "values": {"formation_energy_eV_per_atom": -2.276, "energy_above_hull_meV_per_atom": 30, "cohesive_energy_eV_per_atom": 5.4, "band_gap_eV": 2.38, "gap_is_direct": true, "least_direct_gap_eV": 2.38, "density_g_per_cm3": 6.18, "volume_Å3_per_atom": 11.59, "magnetic_order": "none", "formation_energy_with_spin_orbit_eV_per_atom": -2.271, "band_gap_with_spin_orbit_eV": 2.38, "least_direct_gap_with_spin_orbit_eV": 2.38, "dimensions_of_bonding": 3, "is_polar": false, "nearest_neighbours_Å": {"Ti–O": 1.97, "Sn–O": 2.04}, "neighbours": {"Ti1 and Ti2": "6 O at 1.97 to 1.98 Å [TiO₆ octahedron, angles 80 to 100°]", "Sn1, Sn2, Sn3 and Sn4": "6 O at 2.04 to 2.07 Å [SnO₆ octahedron, angles 76 to 104°]", "O1": "3 Sn (1 at 2.04 and 2 at 2.06 Å)", "O2, O3, O4, O5 and O6": "1 Ti at 1.97 to 1.98 Å and 2 Sn at 2.06 to 2.07 Å"}, "shortest_distances_of_other_pairs_Å": {"Sn–Sn": 3.11, "Ti–Sn": 3.12}, "lowest_mixture_of_other_formulas": [{"formula": "SnO2", "space_group": "P4_2/mnm", "share_of_atoms": 0.7, "formation_energy_eV_per_atom": -1.869, "structure_is_from": "the Materials Project"}, {"formula": "TiO2", "space_group": "I4_1/amd", "share_of_atoms": 0.3, "formation_energy_eV_per_atom": -3.326, "structure_is_from": "the Materials Project"}], "energy_above_that_mixture_meV_per_atom": 30}, "notes_on_the_results": {"notes": ["Through its 6 O, each Ti shares edges with 2 Sn, and corners with 8 Sn. Through its 6 O, Sn1 shares edges with 2 Ti, and corners with 8 Sn (Sn–O–Sn 127 to 129°). Through their 6 O, Sn2 and Sn4 each share edges with 1 Ti and 1 Sn, and corners with 4 Ti and 4 Sn (Sn–O–Sn 126 to 127°). Through its 6 O, Sn3 shares edges with 2 Sn, and corners with 4 Ti and 4 Sn (Sn–O–Sn 127 to 129°).", "The TiO₂ in the mixture lies 14 meV per atom below its usual form, which is in space group P4_2/mnm (COD 9001681).", "No moments survive from a start with parallel spins.", "The band gap is direct, at Γ."]}, "run_times": {"relaxation_and_ground_state": ["The learned potential PET-MAD, first guess at the structure, which DFT may not use (30 atoms): 15 s on 4 vCPUs (AMD EPYC).", "r²SCAN single point, 3 runs (30 atoms): from 6 s (18 k-points) to 32 s (120 k-points) on 4 vCPUs, summing to 69 s.", "r²SCAN relaxation (30 atoms, 32 k-points, 5 steps): 24 s on 4 vCPUs (Intel Xeon Platinum 8488C).", "r²SCAN single point with band energies (30 atoms, 32 k-points, bands at 62 k-points): 94 s on 4 vCPUs (Intel Xeon).", "r²SCAN single point with band energies (30 atoms, 32 k-points, bands at 11 k-points): 10 s on 16 vCPUs (Intel Xeon).", "r²SCAN+SOC single point with band energies (30 atoms, 18 k-points, bands at 8 k-points): 29 s on 16 vCPUs (Intel Xeon).", "Together these used 24 vCPU-minutes."]}}